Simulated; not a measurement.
{"formula": "Cs3ICl2", "space_group": "P-3m1", "property": "electric field gradients and quadrupole couplings", "method": {"name": "r²SCAN+rVV10", "program": "dft", "known_error": "In our tests on 74 crystals, 83 quadrupole couplings of various elements lay typically 10% from the measured ones, and within 25% four times in five, though small ones can be far off."}, "notes": ["The gradients are for atoms at rest. Vzz is the tensor's principal value of largest size. A coupling is the size of eQVzz/h, for the isotope's tabulated quadrupole moment Q (Stone, IAEA, INDC(NDS)-0833, 2021). A site's number counts its element's sites in the structure's order.", "Spin–orbit coupling is left out, which can move the gradients at and beside I. In our tests it moved some heavy elements' by next to nothing, and Bi's in Bi₂Se₃ by over half.", "The remaining notes are on the crystal's structure and ground state.", "The gap of a halide in r²SCAN+rVV10 is typically 25 to 35% too narrow, by our tests.", "With spin–orbit coupling a gap in r²SCAN+rVV10 is usually too narrow, so it needn't be nearer the real one than the gap without."], "structure": {"cell": {"a": 5.068, "c": 12.377}, "sites": [["Cs", "1a", 0, 0, 0], ["Cs", "2d", "1/3", "2/3", 0.3056], ["I", "1b", 0, 0, 0.5], ["Cl", "2d", "1/3", "2/3", 0.8474]], "relaxed_in": "r²SCAN+rVV10", "starting_structure": "a calculated one from the Open Quantum Materials Database"}, "values": {"sites": {"Cs1": {"Vzz_1e21_V_per_m2": 3.23, "asymmetry": 0.0, "isotope": "133Cs", "quadrupole_coupling_size_MHz": 0.267, "highest_NQR_line_MHz": 0.057}, "Cs2": {"Vzz_1e21_V_per_m2": -0.55, "asymmetry": 0.0, "isotope": "133Cs", "quadrupole_coupling_size_MHz": 0.045, "highest_NQR_line_MHz": 0.01}, "I": {"Vzz_1e21_V_per_m2": 3.58, "asymmetry": 0.0, "isotope": "127I", "quadrupole_coupling_size_MHz": 59.6, "highest_NQR_line_MHz": 17.9}, "Cl": {"Vzz_1e21_V_per_m2": -0.32, "asymmetry": 0.0, "Vzz_axis": "along c", "isotope": "35Cl", "quadrupole_coupling_size_MHz": 0.64, "highest_NQR_line_MHz": 0.32}}}, "ground_state": {"method": "r²SCAN+rVV10", "program": "dft", "energy_above_hull_meV_per_atom": 48, "magnetic_order": "none"}, "notes_on_the_results": {"notes": ["By Löwdin's projections, Cl's p orbital along the axis of Vzz holds 1.84 electrons, and the two across it 1.83 each on average. These counts move charge from anions to cations, so they compare only between sites with like neighbours, and to about 0.03 electron. In our tests an imbalance of under 0.2 electron followed the gradient poorly."]}, "run_times": {"this_property": ["r²SCAN+rVV10 single point with electric field gradients (6 atoms, 144 k-points): 18 s on 4 vCPUs (Intel Xeon).", "r²SCAN+rVV10 single point (6 atoms, 144 k-points): 17 s on 4 vCPUs (Intel Xeon).", "Together these used 2.3 vCPU-minutes."]}}